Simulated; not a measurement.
{"formula": "Ti15TaO32", "space_group": "P-4m2", "property": "surface energy and work function", "of": {"face": "(0 0 1)", "terminations": ["4 O, with 4 Ti at 0.38 Å, 4 O at 0.82 Å, 4 O at 2.40 Å and Ti3Ta at 2.82 Å beneath it as cut", "4 O, with 4 Ti at 0.41 Å, 4 O at 0.81 Å, 4 O at 2.39 Å, 4 Ti at 2.77 Å, 4 O at 3.21 Å, 4 O at 4.79 Å and Ti3Ta at 5.21 Å beneath it as cut"]}, "method": {"name": "r²SCAN+U (U = 1.4 eV on Ti) on a slab", "program": "dft", "known_error": "In our r²SCAN tests, work functions were 0.2 eV too low on average and up to 0.7 (37 faces of 16 crystals), and five elements' mean surface energies within 21% of measurement; compounds' are untested. No slab in those tests had a U."}, "notes": ["The surface stress is rough: in our test on one face of a metal, it went from 0.8 to 1.9 N/m with the mesh and the thickness.", "The cut breaks 13.8 Ti–O (1.93 to 2.00 Å) bonds per nm², for the two new faces together.", "The slab's two sides differ, so its energy and stress are their means, and any pair of numbers is in the order of the terminations.", "With a U, the d or f electrons at a face may have several states, and no other was sought.", "The slab is bare and stoichiometric. A learned potential (PET-OMat) chose its cut and starting positions, from which r²SCAN+U relaxed it, with its middle held. A reconstruction may have been missed, and no other thickness was tried.", "The values leave out spin–orbit coupling."], "caution": "The crystal's structure or ground state is in some doubt; see the notes after the results.", "values": {"mean_surface_energy_J_per_m2": 1.28, "work_function_eV": [3.66, 3.87], "mean_tensile_surface_stress_averaged_over_directions_N_per_m": 2.5, "outer_atoms_move_out_from_slab_middle_A": [{"O": 0.07}, {"O": 0.06}]}, "structure": {"cell": {"a": 7.603, "c": 9.606}, "sites": [["Ti", "1a", 0, 0, 0], ["Ti", "2g", 0, 0.5, 0.0017], ["Ti", "4i", 0.2478, 0.2478, 0.5], ["Ti", "4j", 0.2492, 0, 0.7506], ["Ti", "4k", 0.2456, 0.5, 0.7428], ["Ta", "1b", 0.5, 0.5, 0], ["O", "2e", 0, 0, 0.207], ["O", "2f", 0.5, 0.5, 0.2091], ["O", "2g", 0, 0.5, 0.2064], ["O", "2g", 0, 0.5, 0.7915], ["O", "4j", 0.2495, 0, 0.5425], ["O", "4j", 0.2504, 0, 0.9575], ["O", "4k", 0.2491, 0.5, 0.9565], ["O", "4k", 0.2489, 0.5, 0.5418], ["O", "8l", 0.2498, 0.2497, 0.7068]], "relaxed_in": "r²SCAN+U (U = 1.4 eV on Ti)", "starting_structure": "a guess, made by putting other elements into another crystal's structure, and relaxing or resizing it with learned potentials", "slab": {"atoms": 96, "thickness_A": 19.2, "surface_cell": {"a": 7.6, "b": 7.6, "gamma": 90.0}}}, "ground_state": {"method": "r²SCAN+U", "program": "dft", "energy_above_hull_meV_per_atom": 1, "magnetic_order": "none"}, "notes_on_the_results": {"notes": ["Another cut of this face gives 1.26 J/m², as the mean of its two sides.", "The remaining notes are on the crystal's structure and ground state.", "The ground state's Fermi level lies about 0.4 eV above a gap of about 2.8 eV, with 1 electron between them for every 48 atoms. A functional without exact exchange, or a high symmetry, can spread out a carrier that the real crystal traps.", "The crystal comes out as a metal with its U, which suits insulators: a U favours moments, and an order of charges or orbitals that would open a gap can be missed."]}, "run_times": {"this_property": ["The learned potential PET-OMat, first guess at the structure, which DFT may not use (48 atoms): 13 s on 4 vCPUs (AMD EPYC).", "The learned potential PET-OMat, screening and relaxations of candidate slabs, 4 runs: from 94 s (at most 112 atoms, 1 face) to 6.8 min (at most 200 atoms, 8 faces) on 16 vCPUs (Intel Xeon), summing to 13 min.", "r²SCAN+U relaxation in a fixed cell, 4 runs (cell with vacuum): from 19 min (96 atoms, 20 k-points, 5 steps) to 53 min (144 atoms, 10 k-points, 6 steps) on 32 vCPUs, summing to 2.2 h.", "r²SCAN+U relaxation in a fixed cell (96 atoms, 25 k-points, cell with vacuum, 9 steps): 28 min on 16 vCPUs (AMD EPYC).", "r²SCAN+U single point, 6 runs: from 4.3 min (48 atoms, 456 k-points) to 22 min (96 atoms, 64 k-points, cell with vacuum) on 32 vCPUs, summing to 83 min.", "r²SCAN+U single point, 2 runs (48 atoms): 93 s (448 k-points) and 7.2 min (432 k-points) on 16 vCPUs (AMD EPYC).", "Together these used 129 vCPU-hours.", "These runs were for 5 cuts of its faces together."]}}